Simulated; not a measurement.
{"formula": "Cr2MoO8", "space_group": "Cmm2", "property": "Bader charges", "method": {"name": "r²SCAN+U+rVV10 (U = 1 eV on Cr and 2.7 eV on Mo), with Bader's analysis of the density", "program": "our DFT code", "known_error": "In our tests on over 100 crystals, our DFT code's and VASP's mean charges of an element differed by 0.01 e in the median, and by about 0.3 e at most, in perchlorates, where our DFT code's match a calculation with all the electrons."}, "notes": ["Sites are numbered by element in the order of the structure's list, and are given only where an element's atoms differ by 0.05 e or more.", "A Bader charge is not an oxidation state: in a salt it's usually smaller, and in an alloy it also counts how the atoms share the space.", "Our own script averages the atoms' charges, and gives any maximum of the density on a bond between two like atoms of a non-metal or metalloid to those atoms.", "The remaining notes are on the crystal's structure and ground state.", "In our tests on oxides, the gap in r²SCAN with a U missed measured ones by 0.5 eV on average, and was about as often too wide as too narrow.", "r²SCAN+U+rVV10 can choose the wrong magnetic order, or give one to a crystal that really has none."], "caution": "The crystal's structure or ground state is in some doubt; see the notes after the results.", "structure": {"cell": {"a": 3.636, "b": 18.58, "c": 4.253}, "sites": [["Cr", "4e", 0, 0.1899, 0], ["Mo", "2a", 0, 0, 0.0661], ["O", "2a", 0, 0, 0.6685], ["O", "2b", 0, 0.5, 0.1741], ["O", "4e", 0, 0.101, 0.137], ["O", "4e", 0, 0.1872, 0.6364], ["O", "4e", 0, 0.2908, 0.0957]], "relaxed_in": "r²SCAN+U+rVV10 (U = 1 eV on Cr and 2.7 eV on Mo)", "starting_structure": "a calculated one from the Alexandria database"}, "values": {"mean_charges_e": {"Cr": 2.15, "Mo": 2.91, "O": -0.9}, "charges_of_unlike_sites_e": {"O1": -0.85, "O2": -1.04, "O3": -0.99, "O4": -0.63, "O5": -1.04}, "mean_basin_volumes_Å3": {"Cr": 6.9, "Mo": 9.1, "O": 14.6}}, "ground_state": {"method": "r²SCAN+U+rVV10", "program": "our DFT code", "energy_above_hull_meV_per_atom": 122, "magnetic_order": "antiferromagnetic"}, "notes_on_the_results": {"notes": ["The basins leave out 3% of the cell, where the density is under 0.001 electrons per bohr³.", "The remaining notes are on the crystal's structure and ground state.", "Another structure of this formula, one from Alexandria in space group Cm, lies 25 meV per atom below the crystal."]}, "run_times": {"this_property": ["Our DFT code, r²SCAN+U+rVV10 single point with Bader charges (22 atoms, 120 k-points, spin-polarised): 51 s on 16 vCPUs (AMD EPYC)."]}}